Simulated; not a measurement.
{"formula": "Sr4Rh7P6", "space_group": "Im-3m", "property": "electric field gradients and quadrupole couplings", "method": {"name": "r²SCAN", "program": "dft", "known_error": "In our tests on 74 crystals, none a known magnet or with a U, 83 quadrupole couplings lay typically 10% from the measured ones, but small ones can be far off, and in four salts with nearly degenerate d orbitals Fe's Mössbauer splittings were mostly 1.6 to 3 times too large."}, "notes": ["The gradients are for atoms at rest. Vzz is the tensor's principal value of largest size. A coupling is the size of eQVzz/h, for the isotope's tabulated quadrupole moment Q (Stone, IAEA, INDC(NDS)-0833, 2021). A site's number counts its element's sites in the structure's order.", "The remaining notes are on the crystal's structure and ground state.", "r²SCAN can give a metal moments that are too large, or that the real one lacks, and can choose the wrong order."], "caution": "Some of these results are doubtful; see the notes after them.", "structure": {"cell": {"a": 8.451}, "sites": [["Sr", "8c", 0.25, 0.25, 0.25], ["Rh", "2a", 0, 0, 0], ["Rh", "12d", 0.25, 0, 0.5], ["P", "12e", 0.3489, 0, 0]], "relaxed_in": "r²SCAN", "starting_structure": "a guess, made by putting other elements into a known structure and scaling its cell"}, "values": {"sites": {"Sr": {"Vzz_1e21_V_per_m2": 8.69, "asymmetry": 0.0, "Vzz_axis": "along ⟨111⟩", "isotope": "87Sr", "quadrupole_coupling_size_MHz": 64.1, "highest_NQR_line_MHz": 10.7}, "Rh1": {"Vzz_1e21_V_per_m2": null}, "Rh2": {"Vzz_1e21_V_per_m2": 0.18, "asymmetry": 0.66}, "P": {"Vzz_1e21_V_per_m2": 1.97, "asymmetry": 0.04}}}, "ground_state": {"method": "r²SCAN", "program": "dft", "energy_above_hull_meV_per_atom": 238, "magnetic_order": "antiferromagnetic"}, "notes_on_the_results": {"notes": ["In 10²¹ V/m², Vzz comes out as +0.18 (asymmetry 0.08) at Rh1. That isn't given as a value, since it changes much with the k-points.", "Among the atoms of Sr, Vzz lies along 4 different directions.", "At Rh2 and P, a coarser mesh of k-points may change the gradient by up to a quarter, or by 0.04 × 10²¹ V/m² where it is small.", "The gradients are those of the magnetic state, whose order, uneven filling of the orbitals or slight distortion can give a site a gradient or an asymmetry that the structure's symmetry forbids. Where it makes a site's atoms differ, the largest is given. Vzz runs from −0.18 to +0.18 at Rh2 and from +1.90 to +1.97 at P. An NQR line leaves out the hyperfine field of that order, which would split it.", "The remaining notes are on the crystal's structure and ground state.", "A non-collinear magnetic order, of which none was calculated, is likely to be lower.", "The ground state leaves out spin–orbit coupling, which is strong on Rh, and can change or remove the moments, and with them the order and any gap."]}, "run_times": {"this_property": ["r²SCAN single point with electric field gradients, 2 runs (34 atoms, spin-polarised): 32 s (96 k-points) and 88 s (180 k-points) on 16 vCPUs (AMD EPYC)."]}}